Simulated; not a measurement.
{"formula": "KY(SeO3)2", "space_group": "Pnma", "property": "relaxed structure and formation energy", "method": {"name": "r²SCAN", "program": "dft", "known_error": "On oxides and halides in our tests, it missed measured formation enthalpies by 0.07 eV per atom and volumes by 1% on average. Its competing phases and elements may have used any of our builds. Put on one zero, their energies agreed within 0.13 meV per atom in nine of ten, but about one magnetic run in fifty ended in another state."}, "notes": ["A learned potential took the relaxation's first steps, and DFT finished it. No distortion of lower symmetry was looked for, except any that an order of spins or orbitals brings, so the crystal may be unstable against one.", "The hull is built from a list of measured and predicted phases of these elements, in the same method. Most of those were relaxed by a learned potential and then loosely by DFT, which in a few left the potential's cell as it was.", "In our tests the cohesive energies of 22 transition metals missed by 0.4 eV per atom on average, and a compound carries its elements' errors in proportion.", "A label such as Se1 counts that element's sites, in the structure's order.", "The formation energy is relative to bcc K, hcp Y (ferromagnetic in r²SCAN, unlike the real metal; the moments lower that metal by about 40 meV per Y atom), trigonal Se and O₂ molecules.", "Our list of phases has no other structure of this formula, so none was compared.", "The gap in r²SCAN is typically 20 to 30% too narrow, by our tests."], "structure": {"cell": {"a": 13.432, "b": 5.737, "c": 8.705}, "sites": [["K", "4c", 0.1245, 0.25, 0.0053], ["Y", "4c", 0.4027, 0.25, 0.1925], ["Se", "4c", 0.2057, 0.25, 0.4885], ["Se", "4c", 0.4313, 0.25, 0.7802], ["O", "4c", 0.3255, 0.25, 0.4247], ["O", "4c", 0.475, 0.25, 0.9623], ["O", "8d", 0.0057, 0.5206, 0.2029], ["O", "8d", 0.2085, 0.0186, 0.6101]], "relaxed_in": "r²SCAN", "before_relaxation": {"source": "a measured one from the Crystallography Open Database", "space_group": "Pnma", "cell": {"a": 13.384, "b": 5.703, "c": 8.676}, "sites": [["K", "4c", 0.1253, 0.25, 0.0042], ["Y", "4c", 0.4026, 0.25, 0.1912], ["Se", "4c", 0.2051, 0.25, 0.4875], ["Se", "4c", 0.4316, 0.25, 0.7792], ["O", "4c", 0.3237, 0.25, 0.4212], ["O", "4c", 0.4745, 0.25, 0.9629], ["O", "8d", 0.0055, 0.5212, 0.203], ["O", "8d", 0.2083, 0.0195, 0.6091]]}}, "values": {"formation_energy_eV_per_atom": -1.943, "energy_above_hull_meV_per_atom": 0, "cohesive_energy_eV_per_atom": 4.65, "band_gap_eV": 4.74, "gap_is_direct": false, "least_direct_gap_eV": 4.75, "density_g_per_cm3": 3.78, "volume_Å3_per_atom": 16.77, "magnetic_order": "none", "dimensions_of_bonding": 3, "is_polar": false, "nearest_neighbours_Å": {"Se–O": 1.69, "Y–O": 2.23, "K–O": 2.81}, "neighbours": {"K": "8 O at 2.81 to 3.03 Å", "Y": "6 O (1 at 2.23, 2 at 2.26 and 3 at 2.27 Å) [YO₆ octahedron, angles 85 to 95°]", "Se1 and Se2": "3 O at 1.69 to 1.70 Å [SeO₃ trigonal pyramid]", "O1 and O3": "1 Se at 1.70 Å, 1 Y at 2.27 Å and 2 K at 2.81 to 3.03 Å", "O2": "1 Se at 1.69 Å and 1 Y at 2.23 Å", "O4": "1 Se at 1.70 Å, 1 Y at 2.26 Å and 1 K at 2.87 Å"}, "shortest_distances_of_other_pairs_Å": {"K–Y": 3.97}, "lowest_mixture_of_other_formulas": [{"formula": "Y2(SeO3)3", "space_group": "P-1", "share_of_atoms": 0.7, "formation_energy_eV_per_atom": -2.039, "structure_is_by_analogy": true}, {"formula": "K2SeO3", "space_group": "P-3", "share_of_atoms": 0.3, "formation_energy_eV_per_atom": -1.605, "structure_is_by_analogy": true}], "energy_above_that_mixture_meV_per_atom": -34}, "measured": ["Measured at 298 K: a = 13.384 Å, b = 5.703 Å and c = 8.676 Å (Bang et al., Inorganic Chemistry, 2014; COD 4338193). The relaxed volume is 1.3% larger. In the measured cell, the relaxed fractional coordinates put every atom within 0.04 Å of its measured place.", "Measured: density 3.831 g/cm³ (calculated from X-ray cell).", "Measured: volume 16.55 Å³/atom (298 K, diffraction)."], "notes_on_the_results": {"notes": ["Through its 6 O, Y shares corners with 6 Se. Through its 3 O, each Se shares corners with 3 Y. That count leaves out K.", "The relaxed crystal is itself among the listed phases, one from the Materials Project, and the Materials Project or the COD lists a sample in its space group.", "No moments survive from a start with parallel spins.", "The band gap is indirect, from Γ to a point near k = (0, 0.1, 0.27). At their nearest, the two edges' k-points lie 0.22 Å⁻¹ apart. The least direct gap lies at a point near k = (0, 0.08, 0). Here k is in the reciprocal axes of the conventional cell."]}, "run_times": {"relaxation_and_ground_state": ["The learned potential PET-MAD, first guess at the structure, which DFT may not use (40 atoms): 14 s on 4 vCPUs (Intel Xeon).", "r²SCAN single point, 2 runs (40 atoms): 47 s (60 k-points) and 65 s (16 k-points, spin-polarised) on 4 vCPUs (Intel Xeon).", "r²SCAN relaxation (40 atoms, 16 k-points, 5 steps): 38 s on 4 vCPUs (Intel Xeon 6975P-C).", "r²SCAN single point with band energies, 3 runs (40 atoms, 16 k-points): from 29 s (bands at 12 k-points) to 95 s (bands at 26 k-points) on 4 vCPUs, summing to 3.5 min.", "Together these used 25 vCPU-minutes."]}}